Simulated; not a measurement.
{"formula": "YNi2Sb", "space_group": "P6_3/mmc", "property": "orbital make-up of the electronic states", "method": {"name": "r²SCAN, with Löwdin's projections of the states", "program": "our DFT code", "known_error": "In our tests on 61 crystals, our DFT code and VASP agreed within 0.05 eV on a centre and 1 point on a share nine times in ten, but another choice of orbitals often changes a share by 10 to 60% of itself, and typically moves a centre by 0.1 eV, or by 0.3 for an early metal's d and 0.7 for a metal's p."}, "notes": ["Our DFT code projects the states on free atoms' orbitals, made orthogonal by Löwdin's method, and our own script averages over energy, so counts and shares are approximate.", "A shell's centre is the mean energy of the middle 80% of its filled states, over all its element's atoms, and its marks are the means around their 10% and 90% points. Its count includes its share of the bonds, so a formally empty shell has one too.", "Energies are from the Fermi level, and states are counted down to −12 eV, or −17 for Y 4d, Sb 5s and Sb 5p. A shell may have gaps between its marks, so its centre is a mean and needn't be a level. Weight in a distant band can pull a mark far out, and the centre too.", "Densities of states are of both spins, and are converged to about 5%, except beside narrow peaks and in dips. Those at the Fermi level are averaged over about 0.1 eV, so beside a steep edge they take in its tail.", "The rest of the states lies in shells that aren't named, such as most elements' outer s, or in no orbital, as between the atoms. Most metals' empty p shells aren't projected on, so their neighbours' counts and shares take in part of that weight.", "The d shell of Y is wide enough to take in part of the neighbours' states, so its weight in the filled states and at the Fermi level can be too high.", "These states are calculated without spin–orbit coupling, which would split Sb 5p."], "caution": "The crystal's structure or ground state is in some doubt; see the notes after the results.", "values": {"filled_shells": {"Y 4d": {"electrons_per_atom": 2.3, "centre_eV": -2.56, "lower_mark_eV": -7.1, "upper_mark_eV": -0.5}, "Ni 3d": {"electrons_per_atom": 8.9, "centre_eV": -1.87, "lower_mark_eV": -3.2, "upper_mark_eV": -1.0}, "Sb 5s": {"electrons_per_atom": 1.5, "centre_eV": -10.64, "lower_mark_eV": -11.3, "upper_mark_eV": -7.2}, "Sb 5p": {"electrons_per_atom": 3.7, "centre_eV": -4.06, "lower_mark_eV": -6.0, "upper_mark_eV": -1.0}}, "states_at_the_fermi_level_per_eV_per_atom": 0.47, "mean_states_per_eV_per_atom_in_ranges_from_the_fermi_level": {"−1.5 to 0 eV": 1.13, "−0.3 to 0 eV": 0.51, "0 to 0.3 eV": 0.69, "0 to 1.5 eV": 0.33}, "shares_at_the_fermi_level_percent": {"Ni 3d": 46, "Y 4d": 25, "Sb 5p": 16, "Sb 5s": 1, "the rest": 12}, "states_at_the_fermi_level_per_eV_per_atom_of_its_element": {"Y 4d": 0.48, "Ni 3d": 0.44, "Sb 5s": 0.016, "Sb 5p": 0.3}}, "structure": {"cell": {"a": 4.272, "c": 8.833}, "sites": [["Y", "2c", "1/3", "2/3", 0.25], ["Ni", "4f", "1/3", "2/3", 0.5819], ["Sb", "2a", 0, 0, 0]], "relaxed_in": "r²SCAN", "starting_structure": "a calculated one from the Alexandria database"}, "ground_state": {"method": "r²SCAN", "program": "our DFT code", "energy_above_hull_meV_per_atom": 137, "magnetic_order": "ferromagnetic"}, "notes_on_the_results": {"notes": ["Within 1.5 eV of the Fermi level the density of states, per eV and atom and averaged over about 0.1 eV, is highest (2.55) at the lower end of that range. Within 1.5 eV of the Fermi level it is lowest (0.068) at the upper end of that range.", "The remaining notes are on the crystal's structure and ground state.", "DFT often gives a metal weak moments that the real one lacks, so this one's may not be real."]}, "run_times": {"this_property": ["Our DFT code, r²SCAN single point with density of states (8 atoms, 400 k-points, 2,592-point k-mesh for the density of states, spin-polarised): 58 s on 16 vCPUs (Intel Xeon)."]}}